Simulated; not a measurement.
{"title": "The resistivity that dilute N adds to Rh2Si", "method": "Plane-wave PAW DFT in our DFT code, at 570 eV with a Fermi–Dirac smearing of 0.1 eV. In a small cell of 72 sites, r²SCAN relaxed each defect from one or more shaken starts with no symmetry, and the lowest end was searched for lower electronic and magnetic states in each functional but LAK, which is run without spin, and only where r²SCAN finds no moment. A moment that gains under 0.01 eV is dropped. That form, and up to two within 0.2 eV of it, were then relaxed with their symmetry held in a large cell of 192 sites at the crystal's own lattice, which chose between them. The resistivity is that of a lone defect in the infinite metal, to all orders in the large cell's self-consistent potential (on 3×3×3 k-points), and is averaged over its equivalent sites and orientations. One at.% is one defect for each 100 of the crystal's atoms. Between the sites, a separate search in that small cell began from the host's own relaxed interstitials, with the guest in the place of a neighbouring host atom. Up to five of its lowest new ends were further starts, and were ranked in the large cell too. One is taken if it's lower by about 0.02 eV or more. At the Rh site 4c (number 1), a separate search in that small cell began with the guest in holes beside the empty site, or in the place of an unlike neighbour that had moved onto it. A few of its lowest new ends were further starts, and were ranked in the large cell too. One is taken if it's lower by about 0.02 eV or more. PBEsol, RPBE and LAK take the same structure, scaled to their own volume of the crystal. It's the cold, dilute limit, with no phonons, clusters or Kondo effect, and with no spin–orbit coupling unless that is named.", "our tests": "In our r²SCAN tests on about ten symmetric defects in six good metals, a denser mesh or a smearing of 0.04 eV changed the resistivity by at most 2%, and a cell of half the size by at most 4% (or 5% for one very weak scatterer). On 28 impurities' places, about twice as many fresh starts of the same kinds found nothing lower by more than about 0.01 eV, but other kinds of start often did. The functionals' spread is no bound on the error. Every guest between the sites also had a separate search, which began with it in a host atom's place. That found a lower form for about one in twelve, all in compounds, and their records give that form or tell of it. About half of all the guests between the sites also had a wider search in VASP, which led to a form lower than ours for about 4% of them, so some of the rest probably have one too. Where H, B, C, N, O, F, P, S, Cl or Ar stands for a host atom, it was also searched from farther off that site. That found a lower form or pair at about one site in five, as their records say. Other guests had that search only in a few roomy hosts. About 600 of the searched sites also had a wider search in VASP, which led to a still lower form or pair at about 4% of them, so some of the rest probably have one too.", "lab check": "This method passed its lab check on elemental metals. The main method differed from the measured residual resistivities of 67 solutes and vacancies, in 12 elemental metals, by 30% on average, where our limit for passing is 35%. The 6 vacancies were off by a factor of 1.6 on average (5 too high), and the 12 solutes in cobalt by a factor of 1.6 on average (11 too low). The worst was a magnetic solute, too low by a factor of 4.9 in r²SCAN, but within a quarter in three other functionals. The main method differed from 6 less certain values, among them Ru's only two, by a factor of 2.3 on average. We found no measurement for Rh, Ir or a compound.", "host": {"formula": "Rh2Si", "structure": "space group Pnma", "space group": "Pnma (62)", "a, b and c in r²SCAN, Å": [5.46, 3.926, 7.361]}, "defects": [{"defect": "N between the sites", "the added resistivity in the dilute limit, in µΩ·cm per at.%, as a mean over directions": {"r²SCAN": 41.8, "PBEsol": 40.1, "RPBE": 42.1, "LAK": 44.5}, "the methods' range, as % of their mean": 10, "that resistivity along each axis, in r²SCAN": {"a": 39.5, "b": 50.1, "c": 35.9}, "that resistivity from the small cell, in r²SCAN": {"relaxed": 40.4}, "the relaxed defect, in r²SCAN": {"nearest atoms' distances from it, Å (and those of their sites in the perfect crystal)": ["2 Si at 1.85 (1.75)", "2 Rh at 2.04 (1.75)", "2 Rh at 2.17 (2.17)"], "largest move of a host atom, Å": 0.29, "swelling of the crystal at a fixed number of sites, Å³, from the stress": 7.8, "Bader charge, e": -1.74, "host atoms' median Bader charges, e": {"Si": 1.02}}, "search": {"starts": 9, "of which ended in this form": 2, "next lowest ends, in r²SCAN": [{"eV higher, in the large cell": 0.04, "nearest atoms": {"Si": 1, "Rh": 3}, "shortest distance, Å": 1.72}, {"eV higher, in the large cell": 0.05, "nearest atoms": {"Si": 1, "Rh": 3}, "shortest distance, Å": 1.72}, {"eV higher, in the large cell": 0.13, "nearest atoms": {"Si": 2, "Rh": 4}, "shortest distance, Å": 1.76}]}}, {"defect": "N bound to a vacancy on the Si site", "the added resistivity in the dilute limit, in µΩ·cm per at.%, as a mean over directions": {"r²SCAN": 53.6, "PBEsol": 50.9, "RPBE": 53.1, "LAK": 56.9}, "the methods' range, as % of their mean": 11, "that resistivity along each axis, in r²SCAN": {"a": 59.6, "b": 58.4, "c": 42.7}, "that resistivity from the small cell, in r²SCAN": {"relaxed": 52.6, "with the host's atoms left on their sites": 41.4}, "the relaxed defect, in r²SCAN": {"nearest atoms' distances from it, Å (and those of their sites in the perfect crystal)": ["1 Rh at 1.96 (1.77)", "1 Rh at 2.02 (2.31)", "1 Rh at 2.05 (2.19)", "1 Rh at 2.09 (2.06)", "1 Rh at 2.11 (2.13)"], "largest move of a host atom, Å": 0.3, "distance from the site's middle, Å": 1.06, "swelling of the crystal at a fixed number of sites, Å³, from the stress": -0.3, "Bader charge, e": -0.85, "host atoms' median Bader charges, e": {"Si": 1.01}}, "search": {"starts": 7, "of which ended in this form": 2, "next lowest ends, in r²SCAN": [{"eV higher, in the small cell": 0.24, "nearest atoms": {"Rh": 4}, "shortest distance, Å": 1.94}, {"eV higher, in the small cell": 0.26, "nearest atoms": {"Rh": 4}, "shortest distance, Å": 1.93}]}}, {"defect": "N bound to a vacancy on the Rh site 4c (number 1)", "the added resistivity in the dilute limit, in µΩ·cm per at.%, as a mean over directions": {"r²SCAN": 53.8, "PBEsol": 51.2, "RPBE": 52.8, "LAK": 56.3}, "the methods' range, as % of their mean": 10, "that resistivity along each axis, in r²SCAN": {"a": 56.2, "b": 61.1, "c": 44.0}, "that resistivity from the small cell, in r²SCAN": {"relaxed": 53.6, "with the host's atoms left on their sites": 51.4}, "the relaxed defect, in r²SCAN": {"nearest atoms' distances from it, Å (and those of their sites in the perfect crystal)": ["1 Si at 1.77 (1.73)", "1 Si at 1.77 (1.78)", "1 Rh at 2.06 (1.87)", "1 Rh at 2.17 (2.16)"], "largest move of a host atom, Å": 0.18, "distance from the site's middle, Å": 1.62, "swelling of the crystal at a fixed number of sites, Å³, from the stress": 1.8, "Bader charge, e": -1.8, "host atoms' median Bader charges, e": {"Si": 1.01}}, "search": {"starts": 7, "of which ended in this form": 1, "next lowest ends, in r²SCAN": [{"eV higher, in the large cell": 0.82, "nearest atoms": {"Si": 1}, "shortest distance, Å": 1.71}, {"eV higher, in the large cell": 0.85, "nearest atoms": {"Si": 1, "Rh": 3}, "shortest distance, Å": 1.82}, {"eV higher, in the large cell": 0.9, "nearest atoms": {"Si": 1, "Rh": 1}, "shortest distance, Å": 1.75}]}}, {"defect": "N bound to a vacancy on the Rh site 4c (number 2)", "the added resistivity in the dilute limit, in µΩ·cm per at.%, as a mean over directions": {"r²SCAN": 57.7, "PBEsol": 55.1, "RPBE": 57.2, "LAK": 61.3}, "the methods' range, as % of their mean": 11, "that resistivity along each axis, in r²SCAN": {"a": 66.6, "b": 62.8, "c": 43.8}, "that resistivity from the small cell, in r²SCAN": {"relaxed": 57.8, "with the host's atoms left on their sites": 43.0}, "the relaxed defect, in r²SCAN": {"nearest atoms' distances from it, Å (and those of their sites in the perfect crystal)": ["1 Si at 1.75 (1.57)", "1 Si at 1.82 (2.40)", "1 Rh at 2.06 (1.87)", "1 Rh at 2.11 (2.37)"], "largest move of a host atom, Å": 0.62, "distance from the site's middle, Å": 1.09, "swelling of the crystal at a fixed number of sites, Å³, from the stress": 0.4, "Bader charge, e": -1.75, "host atoms' median Bader charges, e": {"Si": 1.01}}, "search": {"starts": 7, "of which ended in this form": 2, "next lowest ends, in r²SCAN": [{"eV higher, in the small cell": 0.28, "nearest atoms": {"Si": 2, "Rh": 2}, "shortest distance, Å": 1.77}, {"eV higher, in the small cell": 0.34, "nearest atoms": {"Si": 2, "Rh": 2}, "shortest distance, Å": 1.8}, {"eV higher, in the small cell": 0.45, "nearest atoms": {"Si": 2, "Rh": 2}, "shortest distance, Å": 1.77}]}}], "where it sits": {"about": "Each place's energy over the lowest one's, in eV, with any host atom that it replaces returned to the crystal. Vibrations are left out, and this doesn't say how much dissolves. The energies depend on the host's chemical potentials, and are given at the two outer bounds, where one of its own point defects costs nothing. A compound that forms a second phase first can stop an eV or more short of either. A functional is left out if those defects lack it, or if in it they would form by themselves. A place that is lowest at both bounds is lowest at any composition, and otherwise these don't settle it.", "at the bound that is rich in Rh": {"between the sites": {"r²SCAN": 1.3, "PBEsol": 1.12, "RPBE": 1.21}, "bound to a vacancy on the Si site": {"r²SCAN": 0.0, "PBEsol": 0.0, "RPBE": 0.0}, "bound to a vacancy on the Rh site 4c (number 1)": {"r²SCAN": 1.95, "PBEsol": 2.02, "RPBE": 1.82}, "bound to a vacancy on the Rh site 4c (number 2)": {"r²SCAN": 2.5, "PBEsol": 2.52, "RPBE": 2.27}}, "at the bound that is rich in Si": {"between the sites": {"r²SCAN": 0.75, "PBEsol": 0.48, "RPBE": 0.7}, "bound to a vacancy on the Si site": {"r²SCAN": 2.24, "PBEsol": 2.12, "RPBE": 2.09}, "bound to a vacancy on the Rh site 4c (number 1)": {"r²SCAN": 0.0, "PBEsol": 0.0, "RPBE": 0.0}, "bound to a vacancy on the Rh site 4c (number 2)": {"r²SCAN": 0.54, "PBEsol": 0.51, "RPBE": 0.46}}, "halfway between those": {"between the sites": {"r²SCAN": 0.05, "PBEsol": 0.0, "RPBE": 0.05}, "bound to a vacancy on the Si site": {"r²SCAN": 0.14, "PBEsol": 0.26, "RPBE": 0.14}, "bound to a vacancy on the Rh site 4c (number 1)": {"r²SCAN": 0.0, "PBEsol": 0.21, "RPBE": 0.0}, "bound to a vacancy on the Rh site 4c (number 2)": {"r²SCAN": 0.54, "PBEsol": 0.72, "RPBE": 0.46}}}, "series": ["The resistivity of N between the sites in conductors for wiring", "The resistivity of foreign atoms between the sites of Rh2Si", "The resistivity of N in place of an atom in conductors for wiring", "The resistivity of foreign atoms on the Si site of Rh2Si", "The resistivity of foreign atoms on the Rh site 4c (number 1) of Rh2Si", "The resistivity of foreign atoms on the Rh site 4c (number 2) of Rh2Si"], "structures, in r²SCAN": {"crystal": {"primitive vectors, Å": [[0.0, -3.9258, 0.0], [-5.4601, 0.0, 0.0], [0.0, 0.0, -7.3606]], "atoms, Å": ["Si -1.2209 -2.9444 -0.7803", "Si -4.2392 -0.9815 -6.5803", "Si -3.951 -2.9444 -2.9", "Si -1.5091 -0.9815 -4.4607", "Rh -5.319 -0.9815 -1.4412", "Rh -0.1411 -2.9444 -5.9194", "Rh -2.5889 -0.9815 -2.2391", "Rh -2.8712 -2.9444 -5.1215", "Rh -3.5961 -2.9444 -0.5171", "Rh -1.864 -0.9815 -6.8435", "Rh -0.866 -2.9444 -3.1632", "Rh -4.5941 -0.9815 -4.1974"], "supercell, in primitive vectors": [[0, 0, 2], [2, 2, 1], [-2, 2, -1]]}, "N between the sites": {"place in the crystal, Å": [0.0, 0.0, 0.0], "nearest atoms, from there": ["N 0 0 0", "Si 1.243 -1.049 0.873", "Si -1.243 1.049 -0.873", "Rh 0.137 -1.166 -1.669", "Rh -0.137 1.166 1.669", "Rh -1.845 -1.033 0.503", "Rh 1.845 1.033 -0.503", "Rh -0.16 -2.984 1.466", "Rh 0.16 2.984 -1.466", "Si -1.215 -3.011 -0.807", "Si 1.215 3.011 0.807", "Rh 0.83 -0.988 3.189", "Rh -0.83 0.988 -3.189", "Si -1.543 -0.995 2.931", "Si 1.543 0.995 -2.931", "Rh 1.836 -2.941 -0.504", "Rh -1.836 2.941 0.504", "Rh -2.588 -0.98 -2.269", "Rh 2.588 0.98 2.269", "Rh 3.571 -0.971 0.509", "Rh -3.571 0.971 -0.509", "Rh 2.871 -0.981 -2.26", "Rh -2.871 0.981 2.26", "Si -4.23 -0.976 0.791", "Si 4.23 0.976 -0.791", "Si 1.487 -2.961 -2.919", "Si -1.487 2.961 2.919"]}, "N bound to a vacancy on the Si site": {"place in the crystal, Å": [-1.221, -2.944, -0.78], "nearest atoms, from there": ["N -0.368 0.857 -0.5", "Rh -2.093 0.036 0.164", "Rh 0.323 -0.004 -2.224", "Rh -0.551 -1.94 1.284", "Rh -0.558 1.963 1.289", "Rh 1.398 1.958 -0.638", "Rh 1.096 0.005 2.288", "Rh 1.385 -2.038 -0.709", "Rh -1.366 -2.021 -1.474", "Rh -1.402 1.993 -1.713", "Rh 3.066 -0.013 0.27", "Rh -1.618 -0.017 2.989", "Si 2.362 -1.95 1.514", "Si 2.718 -0.012 -2.093", "Si 2.418 1.942 1.569", "Si -2.826 -0.036 -2.133", "Si -2.912 -1.916 1.541", "Si -2.952 1.952 1.549", "Si 0.004 -3.928 -0.012", "Si 0.041 3.982 -0.011", "Si -0.289 -1.939 -3.669", "Si -0.273 1.959 3.678", "Si -0.274 -1.964 3.682", "Si -0.186 1.961 -3.785", "Rh 2.073 -1.946 -3.414", "Rh 2.136 1.961 -3.402", "Rh -4.057 -1.889 -0.619"]}, "N bound to a vacancy on the Rh site 4c (number 1)": {"place of the site that lost its atom, Å": [-5.319, -0.981, -1.441], "nearest atoms, from there": ["N -0.139 -0.939 1.319", "Si 1.013 0.104 2.176", "Si -1.357 -1.927 0.498", "Si -1.385 2.014 0.649", "Rh -0.944 1.959 -1.671", "Rh 1.679 1.983 0.897", "Rh -2.025 0.071 1.929", "Rh 1.704 -2.023 0.938", "Si 1.417 1.941 -1.48", "Si 1.382 -1.975 -1.472", "Rh 0.755 -0.012 -2.743", "Rh -2.73 0.001 -0.824", "Rh 2.737 -0.023 -0.808", "Rh -0.984 -1.994 -1.786", "Si -1.614 0.006 -2.997", "Rh -0.31 2.007 2.874", "Rh -0.265 -2.073 3.029", "Rh 3.382 -0.004 1.941", "Rh 0.018 -3.95 -0.05", "Rh -0.005 3.964 0.005", "Rh -3.704 -1.947 0.92", "Rh -3.757 1.966 0.921", "Si 4.055 1.956 0.65", "Si 4.079 -1.956 0.648", "Rh 0.711 0.012 4.578", "Si 1.081 3.948 2.225", "Si -1.669 0.017 4.352", "Si 1.054 -3.984 2.228"]}, "N bound to a vacancy on the Rh site 4c (number 2)": {"place in the crystal, Å": [-3.596, -2.944, -0.517], "nearest atoms, from there": ["N 0.133 0.486 -0.968", "Si 1.761 0.041 -0.277", "Si -0.587 -1.913 1.28", "Rh -1.557 1.727 -0.75", "Si -0.508 1.954 1.401", "Si -0.413 -0.083 -2.527", "Rh -1.946 0.007 1.844", "Rh 0.697 0.022 2.672", "Rh -1.745 -1.998 -0.851", "Rh 1.755 -1.942 0.998", "Rh 0.997 -2.037 -1.742", "Rh 1.851 2.001 1.063", "Rh 1.085 2.111 -1.79", "Si -3.163 -0.037 -0.272", "Rh 2.689 0.01 -2.587", "Rh -2.754 -0.02 -2.634", "Rh -0.004 3.918 0.024", "Rh 0.004 -3.932 0.007", "Rh 3.437 -0.012 1.962", "Rh -1 -1.941 3.651", "Rh -0.99 1.959 -3.664", "Rh -1.011 1.96 3.706", "Rh 3.728 -1.977 -0.935", "Rh -1.028 -2.013 -3.693", "Rh 3.741 1.97 -0.937", "Rh -3.747 1.98 1.019", "Rh -3.774 -1.973 1.056"]}}, "run_times": ["r²SCAN relaxation of the perfect crystal in our DFT code (12 atoms): 43 s on 8 vCPUs (AMD EPYC).", "r²SCAN relaxations from several starts, without symmetry, in our DFT code, 6 runs (72 to 73 atoms): 451 to 6,489 s each on 16 vCPUs (AMD EPYC, AMD EPYC 9755, Intel Xeon).", "r²SCAN relaxation in our DFT code, 3 runs (192 to 193 atoms): 753 to 877 s each on 16 vCPUs (Intel Xeon, Intel Xeon 6975P-C).", "r²SCAN relaxation in our DFT code, in which at least one calculation stopped for want of memory, 7 runs: 581 to 1,489 s each on 16 vCPUs (AMD EPYC, AMD EPYC 9755, AMD EPYC 9R45, Intel Xeon, Intel Xeon 6975P-C).", "r²SCAN relaxation in our DFT code, 7 runs (192 to 193 atoms): 30 to 42 s each on one H100.", "r²SCAN search for lower electronic states in our DFT code, 4 runs (72 to 73 atoms): 784 to 1,722 s each on 16 vCPUs (AMD EPYC, AMD EPYC 9755, Intel Xeon 6975P-C).", "PBEsol stresses of the perfect crystal, for its volume, in our DFT code (12 atoms): 81 s on 8 vCPUs (AMD EPYC).", "PBEsol search for lower electronic states in our DFT code, 4 runs (72 to 73 atoms): 435 to 905 s each on 16 vCPUs (AMD EPYC, AMD EPYC 9755, Intel Xeon).", "RPBE stresses of the perfect crystal, for its volume, in our DFT code (12 atoms): 82 s on 8 vCPUs (AMD EPYC).", "RPBE search for lower electronic states in our DFT code, 4 runs (72 to 73 atoms): 325 to 1,711 s each on 16 vCPUs (AMD EPYC, Intel Xeon, Intel Xeon 6975P-C).", "r²SCAN residual resistivity in our DFT code, 9 runs (72 to 193 atoms): 388 to 971 s each on 16 vCPUs (AMD EPYC, AMD EPYC 9755, Intel Xeon, Intel Xeon 6975P-C).", "PBEsol residual resistivity in our DFT code, 2 runs (192 to 193 atoms): 373 to 684 s each on 16 vCPUs (AMD EPYC, Intel Xeon).", "RPBE residual resistivity in our DFT code (193 atoms): 1,080 s on 16 vCPUs (Intel Xeon).", "LAK stresses of the perfect crystal, for its volume, in our DFT code (12 atoms): 103 s on 8 vCPUs (AMD EPYC).", "LAK residual resistivity in our DFT code, 2 runs (192 to 193 atoms): 1,216 to 1,298 s each on 16 vCPUs (AMD EPYC 9755, Intel Xeon 6975P-C).", "r²SCAN single point on the perfect supercell in our DFT code, 2 runs (72 to 192 atoms): 31 to 73 s each on 16 vCPUs (AMD EPYC).", "PBEsol single point on the perfect supercell in our DFT code (192 atoms): 37 s on 16 vCPUs (AMD EPYC).", "RPBE single point on the perfect supercell in our DFT code (192 atoms): 45 s on 16 vCPUs (AMD EPYC).", "r²SCAN stresses of the perfect crystal, for its volume, in our DFT code (12 atoms): 87 s on 8 vCPUs (AMD EPYC).", "r²SCAN residual resistivity in our DFT code, in which at least one calculation stopped for want of memory, 2 runs: 400 to 1,077 s each on 16 vCPUs (AMD EPYC 9755, AMD EPYC 9R45).", "r²SCAN residual resistivity in our DFT code, 2 runs (192 atoms): 31 to 46 s each on one H100.", "PBEsol residual resistivity in our DFT code, in which at least one calculation stopped for want of memory, 2 runs: 528 to 870 s each on 16 vCPUs (AMD EPYC 9755, Intel Xeon 6975P-C).", "PBEsol residual resistivity in our DFT code, 2 runs (192 atoms): 26 to 38 s each on one H100.", "RPBE residual resistivity in our DFT code, in which at least one calculation stopped for want of memory, 3 runs: 467 to 581 s each on 16 vCPUs (Intel Xeon, Intel Xeon 6975P-C).", "RPBE residual resistivity in our DFT code, 3 runs (192 atoms): 29 to 48 s each on one H100.", "LAK residual resistivity in our DFT code, in which at least one calculation stopped for want of memory, 2 runs: 456 to 1,098 s each on 16 vCPUs (AMD EPYC, Intel Xeon Platinum 8375C).", "LAK residual resistivity in our DFT code, 2 runs (192 atoms): 33 to 37 s each on one H100."]}